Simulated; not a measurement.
{"formula": "BaCa3Pd8", "space_group": "P3m1", "property": "electric field gradients and quadrupole couplings", "method": {"name": "r²SCAN", "program": "our DFT code", "known_error": "In our tests on 74 crystals, 83 quadrupole couplings of various elements lay typically 10% from the measured ones, and within 25% four times in five, though small ones can be far off."}, "notes": ["The gradients are for atoms at rest. Vzz is the tensor's principal value of largest size. A coupling is the size of eQVzz/h, for the isotope's tabulated quadrupole moment Q (Stone, IAEA, INDC(NDS)-0833, 2021). A site's number counts its element's sites in the structure's order."], "caution": "Some of these results are doubtful; see the notes after them.", "values": {"sites": {"Ba": {"Vzz_1e21_V_per_m2": 1.1, "asymmetry": 0.0, "Vzz_axis": "along c (towards a neighbouring Ca)", "isotope": "137Ba", "quadrupole_coupling_size_MHz": 6.3, "highest_NQR_line_MHz": 3.15}, "Ca1": {"Vzz_1e21_V_per_m2": 0.36, "asymmetry": 0.0, "isotope": "43Ca", "quadrupole_coupling_size_MHz": 0.351, "highest_NQR_line_MHz": 0.075}, "Ca2": {"Vzz_1e21_V_per_m2": -0.35, "asymmetry": 0.0, "isotope": "43Ca", "quadrupole_coupling_size_MHz": 0.342, "highest_NQR_line_MHz": 0.073}, "Ca3": {"Vzz_1e21_V_per_m2": -0.42, "asymmetry": 0.0, "isotope": "43Ca", "quadrupole_coupling_size_MHz": 0.416, "highest_NQR_line_MHz": 0.089}, "Pd1": {"Vzz_1e21_V_per_m2": -6.52, "asymmetry": 0.0, "isotope": "105Pd", "quadrupole_coupling_size_MHz": 104, "highest_NQR_line_MHz": 31.2}, "Pd2": {"Vzz_1e21_V_per_m2": -10.0, "asymmetry": 0.0, "isotope": "105Pd", "quadrupole_coupling_size_MHz": 160, "highest_NQR_line_MHz": 48.0}, "Pd3": {"Vzz_1e21_V_per_m2": -11.2, "asymmetry": 0.46, "isotope": "105Pd", "quadrupole_coupling_size_MHz": 179, "highest_NQR_line_MHz": 51.8}, "Pd4": {"Vzz_1e21_V_per_m2": -9.16, "asymmetry": 0.32, "isotope": "105Pd", "quadrupole_coupling_size_MHz": 146, "highest_NQR_line_MHz": 43.0}}}, "structure": {"cell": {"a": 5.48, "c": 9.03}, "sites": [["Ba", "1a", 0, 0, 0], ["Ca", "1a", 0, 0, 0.3701], ["Ca", "1b", "1/3", "2/3", 0.4924], ["Ca", "1b", "1/3", "2/3", 0.8581], ["Pd", "1c", "2/3", "1/3", 0.4318], ["Pd", "1c", "2/3", "1/3", 0.9287], ["Pd", "3d", 0.4983, 0.5017, 0.1879], ["Pd", "3d", 0.8346, 0.1654, 0.6759]], "relaxed_in": "r²SCAN", "starting_structure": "a calculated one from the Alexandria database"}, "ground_state": {"method": "r²SCAN", "program": "our DFT code", "energy_above_hull_meV_per_atom": 54, "magnetic_order": "none"}, "notes_on_the_results": {"notes": ["The gradient at Pd1, Pd2, Pd3 and Pd4 is what is left of large parts that cancel. In our repeats of gradients over 0.3 × 10²¹ V/m² that passed our other checks, our DFT code's and VASP's sizes differed by over a quarter at 3 of 36 sites of Pd and 12 of 55 of Pt.", "At Ca1, Ca2, Ca3, Pd1, Pd2, Pd3 and Pd4, a coarser mesh of k-points may change the gradient by up to a quarter, or by 0.04 × 10²¹ V/m² where it is small."]}, "run_times": {"this_property": ["Our DFT code, r²SCAN single point with electric field gradients (12 atoms, 972 k-points): 35 s on 16 vCPUs (Intel Xeon).", "Our DFT code, r²SCAN single point with electric field gradients (12 atoms, 450 k-points): 1.7 min on 4 vCPUs (Intel Xeon).", "Together these used 16 vCPU-minutes."]}}